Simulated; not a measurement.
{"formula": "Sr3Ca4Ag4", "space_group": "Immm", "property": "relaxed structure and formation energy", "method": {"name": "r²SCAN", "program": "dft", "known_error": "On alloys and other crystals with few anions or none in our tests, it missed measured formation enthalpies by 0.05 eV per atom and volumes by 1.5% on average. Its competing phases and elements may have used any of our builds. Put on one zero, their energies agreed within 0.13 meV per atom in nine of ten, but about one magnetic run in fifty ended in another state."}, "notes": ["A learned potential took the relaxation's first steps, and DFT finished it. No distortion of lower symmetry was looked for, except any that an order of spins or orbitals brings, so the crystal may be unstable against one.", "The hull is built from a list of measured and predicted phases of these elements, in the same method. Most of those were relaxed by a learned potential and then loosely by DFT, which in a few left the potential's cell as it was.", "In our tests the cohesive energies of 22 transition metals missed by 0.4 eV per atom on average, and a compound carries its elements' errors in proportion.", "The states at the Fermi level are averaged over about 0.1 eV.", "A label such as Sr1 counts that element's sites, in the structure's order.", "The formation energy is relative to fcc Sr (ferromagnetic in r²SCAN, unlike the real metal; the moments lower that metal by about 8 meV per Sr atom), fcc Ca and fcc Ag.", "Our list of phases has no other structure of this formula, so none was compared."], "structure": {"cell": {"a": 4.282, "b": 9.637, "c": 17.638}, "sites": [["Sr", "2a", 0, 0, 0], ["Sr", "4j", 0.5, 0, 0.3954], ["Ca", "8l", 0, 0.3126, 0.3292], ["Ag", "4h", 0, 0.2097, 0.5], ["Ag", "4i", 0, 0, 0.2485]], "relaxed_in": "r²SCAN", "before_relaxation": {"source": "a calculated one from the Alexandria database", "space_group": "Immm", "cell": {"a": 4.358, "b": 9.597, "c": 17.57}, "sites": [["Sr", "2a", 0, 0, 0], ["Sr", "4j", 0.5, 0, 0.3931], ["Ca", "8l", 0, 0.3111, 0.3292], ["Ag", "4h", 0, 0.2044, 0.5], ["Ag", "4i", 0, 0, 0.2459]]}}, "values": {"formation_energy_eV_per_atom": -0.195, "energy_above_hull_meV_per_atom": 42, "cohesive_energy_eV_per_atom": 2.49, "band_gap_eV": 0.0, "states_at_fermi_level_per_eV_per_atom": 0.72, "unenhanced_sommerfeld_coefficient_mJ_per_K2_per_mol_of_atoms": 1.71, "density_g_per_cm3": 3.9, "volume_Å3_per_atom": 33.08, "magnetic_order": "none", "dimensions_of_bonding": 3, "is_polar": false, "nearest_neighbours_Å": {"Ca–Ag": 3.12, "Sr–Ag": 3.36}, "neighbours": {"Sr1": "4 Ag at 3.52 Å, 8 Ca at 4.11 Å and 2 Sr at 4.28 Å", "Sr2": "6 Ag (2 at 3.36 and 4 at 3.47 Å), 1 Sr at 3.69 Å and 4 Ca at 3.88 Å", "Ca": "4 Ag (2 at 3.12, 1 at 3.17 and 1 at 3.33 Å), 3 Ca (1 at 3.61 and 2 at 3.72 Å) and 4 Sr (2 at 3.88 and 2 at 4.11 Å)", "Ag1": "2 Ca at 3.17 Å and 6 Sr (4 at 3.47 and 2 at 3.52 Å)", "Ag2": "6 Ca (4 at 3.12 and 2 at 3.33 Å) and 2 Sr at 3.36 Å"}, "lowest_mixture_of_other_formulas": [{"formula": "Sr2Ca3Ag4", "space_group": "P2_1/c", "share_of_atoms": 0.595, "formation_energy_eV_per_atom": -0.283, "structure_is_from": "Alexandria"}, {"formula": "Ca5Ag3", "space_group": "I4/mcm", "share_of_atoms": 0.265, "formation_energy_eV_per_atom": -0.257, "structure_is_from": "the Materials Project"}, {"formula": "Sr", "share_of_atoms": 0.141}], "energy_above_that_mixture_meV_per_atom": 42}, "notes_on_the_results": {"notes": ["No lower state came from starting with parallel spins."]}, "run_times": {"relaxation_and_ground_state": ["The learned potential PET-MAD, first guess at the structure, which DFT may not use (11 atoms): 10 s on 4 vCPUs (AMD EPYC).", "r²SCAN single point, 3 runs (11 atoms): from 14 s (120 k-points, light settings) to 39 s (40 k-points, spin-polarised) on 4 vCPUs (AMD EPYC), summing to 83 s.", "r²SCAN single point, 2 runs (11 atoms, 120 k-points, spin-polarised, light settings): 9 to 13 s each on 16 vCPUs (AMD EPYC).", "r²SCAN relaxation (11 atoms, 135 k-points, 4 steps): 16 s on 16 vCPUs (AMD EPYC).", "r²SCAN single point with band energies (11 atoms, 135 k-points, bands at 137 k-points): 12 s on 16 vCPUs (AMD EPYC).", "Together these used 20 vCPU-minutes."]}}